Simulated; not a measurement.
{"material": "HfAu3", "structure_type": "space group Pmmn", "space_group": "Pmmn (59)", "method": "Plane-wave PAW DFT, on a perfect, fully ordered crystal. r²SCAN, PBEsol and RPBE each relaxed it at 0 K within its space group, and searched its primitive cell for a lower electronic or magnetic state. Each keeps its own lattice. The main method is r²SCAN, whose lattice and moments any further method takes, with no such search. Spin–orbit coupling is left out unless it's named. Each film or square line is a flawless single crystal at 295 K, with the bulk's bands, and with walls that are assumed to scatter every electron diffusely. Grain boundaries, liners, surface states and confinement are left out, so the narrowest widths only show that model's limit. It's solved in the relaxation-time approximation, in which each state takes the transport time of the nearest patch of the Fermi surface in the bulk's full Boltzmann solution for scattering by phonons. A mean is over 192 evenly spread orientations, as for long grains in series.", "lab_check": "This model passed its lab check on elemental metals' films. With diffuse faces the main method differed from 16 measured rises in resistivity of thin single-crystal films, of 6 elemental metals and nearly all from one laboratory, by 39% on average (12 too low), where our limit for passing is 50%, and gave about half of the one magnet's. It differed from 12 less certain values by a factor of 1.5 on average. An earlier study of this model missed a stricter limit on more films. Lines are unchecked. No compound has a firm check.", "conventional_cell_by_method": {"r²SCAN": {"a_A": 4.8232, "b_A": 6.0609, "c_A": 4.9156}, "PBEsol": {"a_A": 4.7871, "b_A": 5.9988, "c_A": 4.8912}, "RPBE": {"a_A": 4.8967, "b_A": 6.1608, "c_A": 4.9935}}, "primitive_cell_in_r²SCAN": {"vectors_A": [[4.8232, 0.0, 0.0], [0.0, 6.0609, 0.0], [0.0, 0.0, 4.9156]], "fractional_sites": [["Hf", 0.0, 0.0, 0.1604], ["Hf", 0.5, 0.5, 0.8396], ["Au", 0.0, 0.5, 0.1559], ["Au", 0.5, 0.0, 0.8441], ["Au", 0.0, 0.2519, 0.6636], ["Au", 0.0, 0.7481, 0.6636], ["Au", 0.5, 0.7519, 0.3364], ["Au", 0.5, 0.2481, 0.3364]]}, "largest_difference_from_a_fuller_solution_on_the_Cartesian_axes_at_5_to_20_nm_percent": {"r²SCAN": 0.9, "PBEsol": 0.9, "RPBE": 0.7, "r²SCAN with spin–orbit coupling": 0.8}, "widths_nm": [2, 3, 4, 5, 7, 10, 15, 20, 30, 50], "mean_resistivity_uohm_cm": {"r²SCAN": {"bulk": 23.5, "film": [61.1, 49.5, 43.4, 39.5, 35.0, 31.4, 28.7, 27.3, 25.9, 24.9], "line": [104.0, 77.5, 63.9, 55.7, 46.3, 39.2, 33.7, 31.0, 28.3, 26.3]}, "PBEsol": {"bulk": 22.0, "film": [60.2, 48.5, 42.3, 38.4, 33.7, 30.2, 27.3, 25.9, 24.5, 23.4], "line": [105.0, 77.3, 63.4, 55.0, 45.4, 38.1, 32.5, 29.7, 27.0, 24.9]}, "RPBE": {"bulk": 25.5, "film": [63.7, 51.9, 45.6, 41.7, 37.1, 33.5, 30.7, 29.3, 27.9, 26.9], "line": [107.0, 80.0, 66.3, 58.0, 48.4, 41.2, 35.7, 33.0, 30.3, 28.3]}, "r²SCAN with spin–orbit coupling": {"bulk": 26.6, "film": [66.9, 54.4, 47.8, 43.7, 38.8, 35.0, 32.1, 30.6, 29.2, 28.1], "line": [112.0, 84.0, 69.5, 60.8, 50.7, 43.2, 37.4, 34.5, 31.7, 29.6]}}, "least_and_most_of_the_orientations_tried_in_r²SCAN_uohm_cm": {"film": {"5 nm": [19.5, 58.4], "10 nm": [16.9, 46.2], "20 nm": [15.6, 39.9]}, "line": {"5 nm": [29.9, 76.7], "10 nm": [22.1, 55.3], "20 nm": [18.1, 44.5]}}, "by_top_face_in_r²SCAN_uohm_cm": {"(001), with the current along [100]": {"film": {"5 nm": 29.6, "10 nm": 25.9, "20 nm": 23.8}, "line": {"5 nm": 59.7, "10 nm": 39.6, "20 nm": 29.9}}, "(001), with the current at right angles to [100]": {"film": {"5 nm": 19.5, "10 nm": 16.9, "20 nm": 15.6}, "line": {"5 nm": 29.9, "10 nm": 22.1, "20 nm": 18.1}}, "(100), with the current along [001]": {"film": {"5 nm": 55.0, "10 nm": 44.7, "20 nm": 39.3}, "line": {"5 nm": 76.5, "10 nm": 55.3, "20 nm": 44.5}}, "(100), with the current at right angles to [001]": {"film": {"5 nm": 24.1, "10 nm": 19.4, "20 nm": 16.8}, "line": {"5 nm": 29.9, "10 nm": 22.1, "20 nm": 18.1}}, "(010), with the current along [100]": {"film": {"5 nm": 50.6, "10 nm": 35.3, "20 nm": 27.9}, "line": {"5 nm": 59.8, "10 nm": 39.6, "20 nm": 29.9}}, "(010), with the current at right angles to [100]": {"film": {"5 nm": 58.4, "10 nm": 46.2, "20 nm": 39.9}, "line": {"5 nm": 76.6, "10 nm": 55.3, "20 nm": 44.5}}, "(110), with the current along [001]": {"film": {"5 nm": 54.9, "10 nm": 44.6, "20 nm": 39.3}, "line": {"5 nm": 76.1, "10 nm": 55.0, "20 nm": 44.2}}, "(110), with the current at right angles to [001]": {"film": {"5 nm": 27.5, "10 nm": 22.3, "20 nm": 19.6}, "line": {"5 nm": 33.9, "10 nm": 25.4, "20 nm": 21.2}}, "(101), with the current along [010]": {"film": {"5 nm": 23.1, "10 nm": 18.7, "20 nm": 16.4}, "line": {"5 nm": 30.2, "10 nm": 22.3, "20 nm": 18.3}}, "(101), with the current at right angles to [010]": {"film": {"5 nm": 49.7, "10 nm": 38.7, "20 nm": 33.1}, "line": {"5 nm": 75.0, "10 nm": 50.6, "20 nm": 38.7}}, "(011), with the current along [100]": {"film": {"5 nm": 41.1, "10 nm": 30.8, "20 nm": 25.9}, "line": {"5 nm": 61.1, "10 nm": 40.5, "20 nm": 30.5}}, "(011), with the current at right angles to [100]": {"film": {"5 nm": 40.2, "10 nm": 31.0, "20 nm": 26.4}, "line": {"5 nm": 53.5, "10 nm": 37.7, "20 nm": 29.7}}, "(111), with the current along [10-1]": {"film": {"5 nm": 48.7, "10 nm": 38.4, "20 nm": 33.1}, "line": {"5 nm": 74.8, "10 nm": 50.4, "20 nm": 38.6}}, "(111), with the current at right angles to [10-1]": {"film": {"5 nm": 28.3, "10 nm": 22.9, "20 nm": 20.2}, "line": {"5 nm": 40.4, "10 nm": 28.7, "20 nm": 22.9}}}, "mean_resistivity_of_a_10_nm_line": {"range_across_methods_as_percent_of_their_mean": 13.0, "over_copper's_in_the_same_functional": {"r²SCAN": 4.82, "PBEsol": 4.75, "RPBE": 4.75, "r²SCAN with spin–orbit coupling": 5.32}}, "mean_resistivity_of_a_5_nm_line": {"range_across_methods_as_percent_of_their_mean": 10.0, "over_copper's_in_the_same_functional": {"r²SCAN": 3.84, "PBEsol": 3.84, "RPBE": 3.76, "r²SCAN with spin–orbit coupling": 4.19}}, "run_times": ["r²SCAN relaxation of the crystal, with a search for lower electronic states, in the DFT code (8 atoms): 253 s on 32 vCPUs (Intel Xeon).", "PBEsol relaxation of the crystal, with a search for lower electronic states, in the DFT code (8 atoms): 102 s on 32 vCPUs (Intel Xeon).", "RPBE relaxation of the crystal, with a search for lower electronic states, in the DFT code (8 atoms): 88 s on 32 vCPUs (AMD EPYC).", "r²SCAN phonons and phonon-limited resistivity, in the DFT code (8 atoms): 126 s on one H100.", "PBEsol phonons and phonon-limited resistivity, in the DFT code (8 atoms): 1,987 s on 32 vCPUs (Intel Xeon).", "RPBE phonons and phonon-limited resistivity, in the DFT code (8 atoms): 1,445 s on 32 vCPUs (Intel Xeon).", "r²SCAN with spin–orbit coupling phonons and phonon-limited resistivity, in the DFT code (8 atoms): 18,850 s on 32 vCPUs (Intel Xeon)."]}